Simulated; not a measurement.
{"formula": "TiFe2Al5", "space_group": "I4/mmm", "property": "magnetic moments under pressure", "method": {"name": "r²SCAN, from cells of slightly less and more volume with the shape and atoms relaxed, at 0 K", "program": "dft", "known_error": "In our tests of r²SCAN on three strongly magnetic metals, the net moment's fall with pressure was within 12% of the measured one in two of them, but three times too small in YFe₂, and in 29 crystals whose d ln m/d ln V was 1 or more, another meta-GGA found no magnetic order in half, and typically differed by a factor of two in the rest."}, "notes": ["The remaining notes are on the crystal's structure and ground state.", "r²SCAN puts the magnetic metals Cr, Fe and Co too low in energy beside many of their compounds, so one that has been made can seem unstable, most of all where that element is among its competing phases.", "r²SCAN can give a metal moments that are too large, or that the real one lacks, and can choose the wrong order."], "structure": {"cell": {"a": 3.843, "c": 15.294}, "sites": [["Ti", "2a", 0, 0, 0], ["Fe", "4e", 0, 0, 0.2471], ["Al", "2b", 0, 0, 0.5], ["Al", "8g", 0, 0.5, 0.1352]], "relaxed_in": "r²SCAN", "starting_structure": "a calculated one from the Alexandria database"}, "values": {"log_moment_slope_with_log_volume": 0.94, "hydrostatic_bulk_modulus_GPa": 124}, "ground_state": {"method": "r²SCAN", "program": "dft", "energy_above_hull_meV_per_atom": 22, "magnetic_order": "ferromagnetic"}, "notes_on_the_results": {"notes": ["With 2% less and more volume (steps of 0.02 in ln V), and the shape and atoms relaxed, in the same magnetic order, the pressure changes by +2.57 and −2.40 GPa, which is a bulk modulus of 124 GPa. Each 1% of volume changes a by 0.33% and c by 0.35%.", "The integral of the spin density's size, which is 0.71 μB per atom, changes by −1.96% when squeezed and by +1.81% when stretched, so d ln m/d ln V is 0.94. The net moment changes by −0.091 and +0.077 μB per formula unit."]}, "run_times": {"this_property": ["r²SCAN relaxation in a fixed cell, 5 runs (8 atoms, 800 k-points, spin-polarised): from 8 s (1 step) to 15 s (3 steps) on 16 vCPUs (AMD EPYC), summing to 54 s."]}}